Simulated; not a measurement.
{"formula": "CuIBr5", "space_group": "P-1", "property": "magnetic ground state among collinear orders", "method": {"name": "r²SCAN+rVV10", "program": "dft", "known_error": "On insulators without a U in our tests, it told rightly whether a magnet has a net moment or is an antiferromagnet in 124 of 135, missed measured ordered moments by 0.4 μB on average, and gave an order to 9 of 22 that really have none. Its competing phases and elements may have used any of our builds. Put on one zero, their energies agreed within 0.13 meV per atom in nine of ten, but about one magnetic run in fifty ended in another state."}, "notes": ["The moments are spins alone, and a site's is that within a sphere whose radius is about 0.4 of its atom's shortest bond.", "A label such as Cu1 counts that element's sites, in the structure's order.", "The values with spin–orbit coupling rest on a further run, with no atom moved and the spins started along c. All the others leave it out.", "Without a U, the gap in r²SCAN+rVV10 of a compound with moments on an open d shell can be several times too narrow."], "caution": "Some of these results are doubtful; see the notes after them.", "structure": {"cell": {"a": 7.907, "b": 8.546, "c": 8.492, "alpha": 115.28, "beta": 88.3, "gamma": 110.5}, "sites": [["Cu", "1a", 0, 0, 0], ["Cu", "1g", 0, 0.5, 0.5], ["I", "2i", 0.2569, 0.1383, 0.4865], ["Br", "2i", 0.0162, 0.6956, 0.8147], ["Br", "2i", 0.2258, 0.7932, 0.391], ["Br", "2i", 0.234, 0.2069, 0.8164], ["Br", "2i", 0.291, 0.5049, 0.578], ["Br", "2i", 0.3006, 0.0845, 0.1422]], "relaxed_in": "r²SCAN+rVV10", "starting_structure": "a calculated one from the Alexandria database"}, "values": {"magnetic_order": "ferrimagnetic", "kind_of_order_is_decided_in_this_method": true, "net_moment_μB_per_formula_unit": 0.0, "site_moments_μB": {"Cu1": 0.4, "Cu2": -0.4, "Br4": -0.06, "Br5": 0.06}, "with_spin_orbit": {"sizes_of_spin_moments_μB": {"Cu": 0.39}}, "without_it_on_the_same_k_points": {"sizes_of_spin_moments_μB": {"Cu": 0.4}}, "list_of_orders": [{"order": "the ground state's order (spins opposed in all of the Cu1–Cu2 pairs at 4.59 Å, all at 7.19 Å and all at 7.79 Å)", "energy_meV_per_magnetic_atom": -59}, {"order": "spins opposed in all of the Cu1–Cu2 pairs at 4.59 Å, all at 7.19 Å and none at 7.79 Å", "energy_meV_per_magnetic_atom": -59}, {"order": "spins opposed in all of the Cu1–Cu2 pairs at 4.59 Å, none at 7.19 Å and all at 7.79 Å", "energy_meV_per_magnetic_atom": -59}, {"order": "spins opposed in all of the Cu1–Cu2 pairs at 4.59 Å, none at 7.19 Å and none at 7.79 Å", "energy_meV_per_magnetic_atom": -59}, {"order": "no moments", "energy_meV_per_magnetic_atom": 0}]}, "ground_state": {"method": "r²SCAN+rVV10", "program": "dft", "energy_above_hull_meV_per_atom": 70}, "notes_on_the_results": {"notes": ["By their coarse meshes of k-points, the list's energies can be several meV off.", "Its opposed Cu moments are equal, as in an antiferromagnet, and it counts as ferrimagnetic only because no symmetry relates their sites. Spins are opposed in all of the Cu1–Cu2 pairs at 4.56 Å.", "This is the lowest state found from 17 collinear starts. The list's distances and energies, per Cu, are from rougher runs with fewer k-points, on the structure to which parallel spins first relaxed. With the two compared states relaxed and with the full k-points, this state lies 48 meV per Cu below parallel spins. The list leaves out further states, from −30 up. In the list, the state at 0 is a metal.", "Parallel spins gain 15.5 meV per Cu over the state without moments, to which they first led, when they are relaxed from the opposed order's symmetrised structure and larger moments. That shifts atoms by up to 0.24 Å, and the gain includes any tilts or other moves that come with it. The comparison of the orders is with that state."]}}